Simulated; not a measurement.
{"formula": "WSb2O6", "space_group": "P-1", "property": "spin–orbit splittings at the band edges", "method": {"name": "r²SCAN with spin–orbit coupling", "program": "dft", "known_error": "In our tests on 11 semiconductors with no atom heavier than tellurium, r²SCAN's split-off energies were typically 5% under the measured ones (in Carrier and Wei, arXiv:cond-mat/0403409), while its gaps are usually too narrow, and its spin splittings have had only one test against measurement (Sakano et al., arXiv:1205.3005)."}, "notes": ["The bands, and so the gap, were made self-consistent with spin–orbit coupling, with no atom moved.", "The crystal has an inversion, which with time reversal keeps every level twofold, so no band's spins are split.", "Coordinates of k are in the reciprocal axes of the conventional cell.", "The remaining notes are on the crystal's structure and ground state.", "The gap in r²SCAN is typically 20 to 30% too narrow, by our tests."], "structure": {"cell": {"a": 7.471, "b": 7.501, "c": 10.252, "alpha": 70.81, "beta": 71.17, "gamma": 83.31}, "sites": [["W", "2i", 0.2277, 0.2714, 0.0107], ["W", "2i", 0.2681, 0.7734, -0.0002], ["Sb", "2i", 0.0683, 0.1255, 0.671], ["Sb", "2i", 0.1279, 0.5683, 0.6682], ["Sb", "2i", 0.3787, 0.9235, 0.3335], ["Sb", "2i", 0.425, 0.374, 0.3319], ["O", "2i", 0.0246, 0.7439, 0.9432], ["O", "2i", 0.0895, 0.7337, 0.1866], ["O", "2i", 0.1241, 0.8023, 0.434], ["O", "2i", 0.1942, 0.3774, 0.5635], ["O", "2i", 0.2424, 0.0895, 0.1852], ["O", "2i", 0.2504, 0.4747, 0.0599], ["O", "2i", 0.2453, 0.0253, 0.9435], ["O", "2i", 0.2659, 0.4031, 0.813], ["O", "2i", 0.3079, 0.1173, 0.4354], ["O", "2i", 0.3833, 0.69, 0.5626], ["O", "2i", 0.4011, 0.7576, 0.8147], ["O", "2i", 0.4749, 0.7541, 0.0577]], "relaxed_in": "r²SCAN", "starting_structure": "a calculated one from the Materials Cloud three-dimensional crystals database, as copied in the data set Massive Atomic Diversity"}, "values": {"r²SCAN_gap_without_the_coupling_eV": 1.82, "r²SCAN_gap_with_the_coupling_eV": 1.8, "valence_top_at": "Γ", "conduction_bottom_at": "zone-boundary point k = (0, 0, 0.5)", "valence_spin_splitting_meV": 0, "valence_spin_splitting_coefficient_α_eV_Å": 0, "conduction_spin_splitting_meV": 0, "conduction_spin_splitting_coefficient_α_eV_Å": 0}, "measured": ["Measured on Sb2WO6 (P-1): band gap 2.38 eV (nanostructure, UV-vis absorption edge of a suspension).", "Measured on Sb2WO6 (P-1): band gap 2.42 eV (nanostructure, UV-vis absorption edge of a suspension)."], "ground_state": {"method": "r²SCAN", "program": "dft", "energy_above_hull_meV_per_atom": 0, "magnetic_order": "none"}, "notes_on_the_results": {"notes": ["Without the coupling, the valence edge at Γ has three levels within 172 meV. With it, the second pair of levels there lies 125 meV lower than the first, and the third 173 meV lower. The closest fit to one threefold level has a split-off energy of 23 meV. That doesn't count as a value, since unrelated levels can fit so small an energy by chance.", "Without the coupling, the conduction edge isn't a threefold level that lies clear of the other bands, so it gets no split-off energy."]}, "run_times": {"this_property": ["r²SCAN+SOC single point with band energies (36 atoms, 18 k-points, with a search for the band edges over many further k-points): 39 s on 16 vCPUs (AMD EPYC)."]}}